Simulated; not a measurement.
{"formula": "Na3Cr3GeSe8", "space_group": "R-3m", "property": "magnetic ground state among collinear orders", "method": {"name": "r²SCAN", "program": "dft", "known_error": "On insulators without a U in our tests, it told rightly whether a magnet has a net moment or is an antiferromagnet in 124 of 135, missed measured ordered moments by 0.4 μB on average, and gave an order to 9 of 22 that really have none. Its competing phases and elements may have used any of our builds. Put on one zero, their energies agreed within 0.13 meV per atom in nine of ten, but about one magnetic run in fifty ended in another state."}, "notes": ["The moments are spins alone, and a site's is that within a sphere whose radius is about 0.4 of its atom's shortest bond.", "A label such as Se1 counts that element's sites, in the structure's order."], "caution": "Some of these results are doubtful; see the notes after them.", "structure": {"cell": {"a": 7.415, "c": 20.76}, "sites": [["Na", "9d", 0.5, 0, 0.5], ["Cr", "9e", 0.5, 0, 0], ["Ge", "3a", 0, 0, 0], ["Se", "6c", 0, 0, 0.2658], ["Se", "18h", 0.1651, 0.8349, 0.5993]], "relaxed_in": "r²SCAN", "starting_structure": "a calculated one from the Alexandria database"}, "values": {"magnetic_order": "antiferromagnetic", "kind_of_order_is_decided_in_this_method": true, "net_moment_μB_per_formula_unit": 0.0, "site_moments_μB": {"Cr": [2.88, -2.88], "Se1": [0.09, -0.09, 0.03, -0.03], "Se2": [0.1, -0.1, 0.05, -0.05, 0.0]}, "list_of_orders": [{"order": "the ground state's order (spins opposed in 1/3 of the Cr–Cr pairs at 3.71 Å, 2/3 at 6.43 Å and 2/3 at 7.23 Å)", "energy_meV_per_magnetic_atom": -5.3}, {"order": "parallel spins", "energy_meV_per_magnetic_atom": 0}, {"order": "spins opposed in none of the Cr–Cr pairs at 3.71 Å, none at 6.43 Å and all at 7.23 Å", "energy_meV_per_magnetic_atom": 0.0}, {"order": "spins opposed in 2/3 of the Cr–Cr pairs at 3.71 Å, 2/3 at 6.43 Å and 1/3 at 7.23 Å", "energy_meV_per_magnetic_atom": 12.7}]}, "ground_state": {"method": "r²SCAN", "program": "dft", "energy_above_hull_meV_per_atom": 16}, "notes_on_the_results": {"notes": ["By their coarse meshes of k-points, the list's energies can be several meV off.", "Spins are opposed in 1/3 of the Cr–Cr pairs at 3.71 Å. The spins form (012) layers 2.7 Å apart, two up and two down.", "This is the lowest state found from eight collinear starts. The list's distances and energies, per Cr, are from rougher runs with fewer k-points, on the structure relaxed from parallel spins. With the two compared states relaxed and with the full k-points, this state lies 8.1 meV per Cr below parallel spins. The list leaves out further states, from +13.3 up. In the list, the states at 0 and 0.0 are metals.", "In its magnetic order, a distortion strains the crystal by up to 0.3% and shifts atoms by up to 0.02 Å, which is averaged out in the structure that is given.", "Without a U, the gap in r²SCAN of a compound with moments on an open d shell can be several times too narrow."]}}